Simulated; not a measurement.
{"formula": "K4PuO6", "space_group": "R-3c", "property": "Bader charges", "method": {"name": "r²SCAN, with Bader's analysis of the density", "program": "our DFT code", "known_error": "In our tests on over 100 crystals, our DFT code's and VASP's mean charges of an element differed by 0.01 e in the median, and by about 0.3 e at most, in perchlorates, where our DFT code's match a calculation with all the electrons."}, "notes": ["A Bader charge is not an oxidation state: in a salt it's usually smaller, and in an alloy it also counts how the atoms share the space.", "Our own script averages the atoms' charges, and gives any maximum of the density on a bond between two like atoms of a non-metal or metalloid to those atoms.", "The values leave out spin–orbit coupling.", "The remaining notes are on the crystal's structure and ground state.", "With spin–orbit coupling a gap in r²SCAN is usually too narrow, so it needn't be nearer the real one than the gap without.", "r²SCAN can choose the wrong magnetic order, or give one to a crystal that really has none."], "caution": "The crystal's structure or ground state is in some doubt; see the notes after the results.", "structure": {"cell": {"a": 10.258, "c": 13.209}, "sites": [["K", "6a", 0, 0, 0.25], ["K", "18e", 0.3507, 0, 0.25], ["Pu", "6b", 0, 0, 0], ["O", "36f", 0.0176, 0.1622, 0.4116]], "relaxed_in": "r²SCAN", "starting_structure": "a calculated one from the Alexandria database"}, "values": {"mean_charges_e": {"K": 0.86, "Pu": 2.73, "O": -1.03}, "mean_basin_volumes_Å3": {"K": 20.1, "Pu": 12.2, "O": 17.3}}, "ground_state": {"method": "r²SCAN", "program": "our DFT code", "energy_above_hull_meV_per_atom": 71, "magnetic_order": "ferrimagnetic", "kind_of_order_is_decided_in_this_method": false}, "notes_on_the_results": {"notes": ["The basins leave out 2% of the cell, where the density is under 0.001 electrons per bohr³.", "The remaining notes are on the crystal's structure and ground state.", "The magnetic order is undecided, since the lowest states are too close to rank with confidence.", "The gap depends on the order: in r²SCAN and on the same k-points, another state, with opposed spins and no net moment, has a gap that is 0.07 eV wider.", "The magnetic order is in doubt, since the runs that ranked the orders may have filled the orbitals differently.", "Where a spin is spread over several atoms, as here, the gap in r²SCAN was typically about half of HSE06's in our tests."]}, "run_times": {"this_property": ["Our DFT code, r²SCAN single point with Bader charges (22 atoms, 108 k-points, spin-polarised): 50 s on 16 vCPUs (Intel Xeon)."]}}